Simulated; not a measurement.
{"formula": "FeSiO3", "space_group": "Ibam", "property": "relaxed structure and ground state", "method": {"name": "revPBE", "program": "dft", "in_general": "The crystal is relaxed with density functional theory in a plane-wave PAW code, using revPBE, a GGA functional, with spin. DFT starts from a learned potential's guess (PET-MAD or PET-OMat) where that lies near the starting structure, and from the starting structure too where the guess goes far. A few collinear magnetic orders are tried wherever a moment survives, and the relaxation keeps the starting symmetry unless such an order lowers it. All this is at 0 K, for perfectly ordered crystals, without zero-point energy, spin–orbit coupling, a Hubbard U or long-range dispersion forces."}, "values": {"volume_Å3_per_atom": 12.63, "density_g_per_cm3": 3.47, "formation_energy_eV_per_atom": -1.889, "band_gap_eV": 0.76, "least_direct_gap_eV": 0.76, "magnetic_order": "antiferromagnetic", "net_spin_moment_μB_per_formula_unit": 0.0, "largest_atomic_spin_moment_μB": 3.27}, "structure": {"cell": {"a": 9.179, "b": 10.096, "c": 5.453}, "sites": [["Fe", "8f", 0.1525, 0, 0.25], ["Si", "8j", 0.0893, 0.3018, 0], ["O", "8g", 0, 0.3418, 0.25], ["O", "8j", 0.1142, 0.1398, 0], ["O", "8j", 0.242, 0.3864, 0]], "relaxed_in": "revPBE", "starting_structure": "a measured one from the Crystallography Open Database", "before_relaxation": {"space_group": "Pbca", "cell": {"a": 5.239, "b": 18.417, "c": 9.073}, "sites": [["Fe", "8c", 0.1259, 0.1242, 0.1539], ["Fe", "8c", 0.1338, 0.1223, 0.5145], ["Si", "8c", 0.0486, 0.7276, 0.661], ["Si", "8c", 0.211, 0.0268, 0.8346], ["O", "8c", 0.039, 0.6847, 0.166], ["O", "8c", 0.06, 0.6881, 0.5039], ["O", "8c", 0.084, 0.5523, 0.7027], ["O", "8c", 0.182, 0.1977, 0.736], ["O", "8c", 0.193, 0.567, 0.9804], ["O", "8c", 0.215, 0.5611, 0.3374]]}}, "measured": ["The calculation began from the structure of COD 9006422 (Hugh-Jones et al., Physics and Chemistry of Minerals, 1997, doi:10.1007/s002690050042)."], "notes_on_the_results": {"notes": ["Relaxed FeSiO₃: space group Ibam, 20 atoms in the primitive cell, 12.63 Å³ per atom, 3.47 g/cm³", "The crystal began in space group Pbca with 80 atoms in the primitive cell, and ended within 0.03 Å of this higher symmetry.", "Neighbours: Fe has 4 O (2 at 1.99 and 2 at 2.03 Å) and 3 Fe (2 at 2.73 and 1 at 2.80 Å) [FeO₄, with angles of 91, 98, 123 and 160°]. Si has 4 O (3 at 1.64 and 1 at 1.65 Å) [SiO₄ tetrahedron, angles 107 to 113°]. O1 has 2 Si at 1.64 Å (152° apart). O2 has 1 Si at 1.65 Å and 2 Fe at 1.99 Å. O3 has 1 Si at 1.64 Å and 2 Fe at 2.03 Å. The shortest Si–Si distance is 3.18 Å and Fe–Si 3.39 Å.", "DFT ends in this structure from a learned potential's guess, which lay near the starting structure.", "Formation energy: −1.889 eV per atom, from ferromagnetic bcc Fe (space group Im-3m), Si (space group Fd-3m) and O₂ molecules.", "Magnetism: antiferromagnetic, with no net moment. Spins are opposed in half of the Fe–Fe pairs at 2.73 Å and in none at 2.80 Å. The spins form (001) layers 2.7 Å apart, two up and two down. The moments within atomic spheres, whose radii are about 0.4 of each atom's shortest bond and so grow with it, are Fe ±3.27; O2 ±0.12 and 0.00; O3 ±0.14 and 0.00 μB.", "This is the lowest state found from 86 collinear starts. On the structure relaxed from parallel spins, rougher runs with fewer k-points give the states these energies in meV per Fe, by the share of Fe–Fe pairs that are opposed: none at 2.61 Å, all at 5.33 Å and all at 5.37 Å, −2.6; none at 2.61 Å, none at 5.33 Å and all at 5.37 Å, −1.6; none at 2.61 Å, half at 5.33 Å and half at 5.37 Å, −1.3; none at 2.61 Å, all at 5.33 Å and none at 5.37 Å, −1.0; parallel, 0; this order (half at 2.61 Å, none at 5.33 Å and none at 5.37 Å), +29; all at 2.61 Å, none at 5.33 Å and none at 5.37 Å, +171. With each relaxed and with the full k-points, this state lies 16.3 meV per Fe below parallel spins. The order that is lowest in the list ends 13.6 meV per Fe above this one. The list leaves out further states, from +41 up. In the list, the state at +171 is a metal.", "This order shifts atoms by up to 0.08 Å, which is averaged out in the structure above. Before that averaging, Fe has 4 O at 1.98 to 2.06 Å.", "Band gap (revPBE): 0.76 eV, direct. That is in the zone of the magnetic cell, which is 4 times as large as the crystal's primitive cell and folds its bands."]}, "run_times": {"this_calculation": ["The learned potential PET-OMat, first guess at the structure, which DFT may not use (80 atoms): 17 s on 4 vCPUs (AMD EPYC).", "revPBE single point, 94 runs (spin-polarised): from 18 s to 2.3 min (both of those: 80 atoms, 12 k-points, light settings) on 16 vCPUs, summing to 70 min.", "revPBE single point (80 atoms, 12 k-points, light settings): 66 s on 4 vCPUs (Intel Xeon).", "revPBE relaxation, 10 runs (spin-polarised): from 70 s (80 atoms, 24 k-points, 5 steps) to 6.7 min (80 atoms, 24 k-points, 15 steps) on 16 vCPUs, summing to 33 min.", "revPBE single point with band energies, 2 runs (80 atoms, 54 k-points, spin-polarised): 54 s (bands at 8 k-points) and 85 s (bands at 55 k-points) on 16 vCPUs.", "Together these used 28 vCPU-hours."]}}